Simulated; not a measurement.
{"formula": "PdPt3Zn4", "space_group": "I4/mmm", "property": "orbital make-up of the electronic states", "method": {"name": "r²SCAN, with Löwdin's projections of the states", "program": "our DFT code", "known_error": "In our tests on 61 crystals, our DFT code and VASP agreed within 0.05 eV on a centre and 1 point on a share nine times in ten, but another choice of orbitals often changes a share by 10 to 60% of itself, and typically moves a centre by 0.1 eV, or by 0.3 for an early metal's d and 0.7 for a metal's p."}, "notes": ["Our DFT code projects the states on free atoms' orbitals, made orthogonal by Löwdin's method, and our own script averages over energy, so counts and shares are approximate.", "A shell's centre is the mean energy of the middle 80% of its filled states, over all its element's atoms, and its marks are the means around their 10% and 90% points. Its count includes its share of the bonds, so a formally empty shell has one too.", "In our tests against measurement (in arXiv:1505.05245 and arXiv:2007.11150), r²SCAN put the d states of Zn and Cd 1.6 to 3.2 eV too high.", "Energies are from the Fermi level, and states are counted down to −12 eV, or −17 for Zn 3d. A shell may have gaps between its marks, so its centre is a mean and needn't be a level. Weight in a distant band can pull a mark far out, and the centre too.", "Densities of states are of both spins, and are converged to about 5%, except beside narrow peaks and in dips. Those at the Fermi level are averaged over about 0.1 eV, so beside a steep edge they take in its tail.", "These states are calculated without spin–orbit coupling, which would split Pt 5d."], "caution": "Some of these results are doubtful; see the notes after them.", "values": {"filled_shells": {"Pd 4d": {"electrons_per_atom": 9.5, "centre_eV": -3.22, "lower_mark_eV": -5.6, "upper_mark_eV": -1.7}, "Pt 5d": {"electrons_per_atom": 9.3, "centre_eV": -3.4, "lower_mark_eV": -6.1, "upper_mark_eV": -1.7}, "Zn 3d": {"electrons_per_atom": 10.0, "centre_eV": -7.43, "lower_mark_eV": -7.9, "upper_mark_eV": -6.4}}, "states_at_the_fermi_level_per_eV_per_atom": 0.19, "mean_states_per_eV_per_atom_in_ranges_from_the_fermi_level": {"−1.5 to 0 eV": 0.32, "−0.3 to 0 eV": 0.21, "0 to 0.3 eV": 0.18, "0 to 1.5 eV": 0.26}, "shares_at_the_fermi_level_percent": {"Pt 5d": 26, "Pd 4d": 7, "Zn 3d": 2, "the rest": 65}, "states_at_the_fermi_level_per_eV_per_atom_of_its_element": {"Pd 4d": 0.11, "Pt 5d": 0.13, "Zn 3d": 0.008}}, "structure": {"cell": {"a": 4.05, "c": 13.739}, "sites": [["Pd", "2a", 0, 0, 0], ["Pt", "2b", 0, 0, 0.5], ["Pt", "4e", 0, 0, 0.2494], ["Zn", "8g", 0, 0.5, 0.1246]], "relaxed_in": "r²SCAN", "starting_structure": "a guess, made by putting other elements into another crystal's structure, and relaxing or resizing it with learned potentials"}, "ground_state": {"method": "r²SCAN", "program": "our DFT code", "energy_above_hull_meV_per_atom": 1, "magnetic_order": "none"}, "notes_on_the_results": {"notes": ["Within 1.5 eV of the Fermi level the density of states, per eV and atom and averaged over about 0.1 eV, is highest (0.69) at the lower end of that range. Within 1.5 eV of the Fermi level it is lowest (0.18) at +0.15 eV.", "The rest of the states lies in shells that aren't named, such as most elements' outer s, or in no orbital, as between the atoms. At the Fermi level it is so large that the named shells are a poor description. Most metals' empty p shells aren't projected on, so their neighbours' counts and shares take in part of that weight."]}, "run_times": {"this_property": ["Our DFT code, r²SCAN single point with density of states (8 atoms, 9×9×9 k-mesh, 17×17×17 k-mesh for the density of states): 21 s on 16 vCPUs (AMD EPYC)."]}}